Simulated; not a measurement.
{"formula": "CoP3", "space_group": "Im-3", "property": "point defect", "of": {"defect": "Co vacancy"}, "method": {"name": "HSE06 supercell at one k-point, with the atoms held where r²SCAN left them after a search in PBEsol, and corrected for its size", "program": "VASP 6.6.1, with our DFT code for the band gap and the permittivities, and pydefect 0.10.1 for the correction", "known_error": "This sort of defect wasn't checked systematically, but donors' levels deeper than 0.1 eV were 0.3 eV from measured ones on average, and anion vacancies' 0.5 eV; those tests had no host whose gap r²SCAN closes."}, "notes": ["Charges from +3 to −3 were calculated, in a supercell of 64 atoms whose images lie 10.9 Å apart. There, at one mean-value k-point, away from Γ, VASP relaxed 21 defect structures with PBEsol, and then, with r²SCAN, the best at each charge that the defect held. A relaxation stops, often at its first step in the second functional, once it is predicted to gain under 4 meV more in the first or 8 meV in the second, and that gain is counted. One that runs out of steps may have up to 50 meV left. The size correction (after Kumagai and Oba) uses a static permittivity of 16.8, from our DFT code's perturbation theory with r²SCAN. That functional gives this crystal next to no gap, so the permittivity is a rough one, from a coarse k-mesh that avoids the points of high symmetry, and with the response to a field in HSE06.", "HSE06 may make the gap of a non-magnetic compound of Co far too wide, as it does pyrite's by over 1 eV, so levels may lie nearer one edge or both than is given."], "caution": "Some of these results are doubtful; see the notes after them.", "structure": {"cell": {"a": 7.69}, "sites": [["Co", "8c", 0.25, 0.25, 0.25], ["P", "24g", 0, 0.1455, 0.3478]], "relaxed_in": "r²SCAN", "starting_structure": "a measured one from the Crystallography Open Database"}, "values": {"host_band_gap_eV": 0.19}, "ground_state": {"method": "r²SCAN", "program": "our DFT code", "energy_above_hull_meV_per_atom": 0, "magnetic_order": "none"}, "notes_on_the_results": {"notes": ["VASP then ran HSE06 on three of the defect's structures and on the perfect cell, with the atoms held. Those are the states that were stable in r²SCAN or might become so, and the hybrid hasn't tested any other charge. The valence-band top is the perfect cell's highest level, moved by r²SCAN's step from its k-point to the true top, and the gap of 0.2 eV is HSE06's by our DFT code.", "A carrier that is widely spread in r²SCAN isn't shown to be localised in the hybrid. In so small a cell its exchange with itself and the size correction then make its level too deep, so that isn't settled. In our tests such acceptors came out 0.15 to 0.35 eV deeper than measured.", "As the Fermi level rises through the gap, the defect's charge seems to go from 0 to −1, then −2, then −3. (0/−1) isn't settled: at a charge of 0, a further hole may well be held like the one before it, but this method can't show by how much. (−1/−2) isn't settled: at a charge of −1, a further hole may well be held like the one before it, but this method can't show by how much. (−2/−3) isn't settled, and came out 0.10 eV above the valence-band top and 0.09 eV below the conduction-band bottom. It isn't known whether the defect can turn positive.", "Counting from the valence-band top, the study from r²SCAN's energies, in the same gap, has (0/−1) shallow, under 0.01 eV from the valence-band top by a hydrogen-like model; (−1/−2) shallow, about 0.03 eV from the valence-band top by a hydrogen-like model; (−2/−3) shallow, about 0.068 eV from the valence-band top by a hydrogen-like model.", "At a charge of −2, with one unpaired electron, its 6 nearest P (at first 2.22 Å away) move by under 0.05 Å on average. At a charge of −3, its 6 nearest P (at first 2.22 Å away) move by under 0.05 Å on average.", "That near the conduction-band bottom, and at so high a charge, (−2/−3) may not lie in the gap at all, given the error of the correction for the cell's size.", "These further numbers aren't settled. By HSE06's own states, at −1, −2 and −3, (−1/−2) lies 0.16 eV inside the valence band.", "The study in r²SCAN has these doubts, which the hybrid hasn't tested. Two or more of the vacancy's holes can bond the anions around it in many ways, and the search began from few of those. In our tests on cations' vacancies a wider one lowered some states by over 1 eV, and changed the stable charges of 25 of 38, mostly by adding a positive one low in the gap. So at the charges that hold that many holes the energy may be too high, and a stable charge or a level may be missing or wrong.", "In r²SCAN the crystal's bands meet or nearly do, so its step to the valence-band top is rough.", "The remaining notes are on the crystal's structure and ground state.", "The ground state's bands, in r²SCAN, touch or overlap only slightly, and that functional can close a real gap."]}, "run_times": {"this_property": ["Our DFT code, r²SCAN single point (16 atoms, 4×4×4 k-mesh): 7 s on 4 vCPUs (AMD EPYC).", "Our DFT code, HSE06 single point with band energies, 2 runs (16 atoms, 4×4×4 k-mesh): 35 s (bands at 1 k-point) and 47 s (bands at 2 k-points) on 16 vCPUs (AMD EPYC).", "Our DFT code, r²SCAN single point with band energies (16 atoms, 5×5×5 k-mesh, bands at 4 k-points): 6 s on 4 vCPUs (AMD EPYC).", "Our DFT code, r²SCAN DFPT permittivity and Born charges with their ground state (16 atoms, 32 k-points): 5.9 min on 4 vCPUs (AMD EPYC).", "Our DFT code, HSE06 DFPT permittivity and Born charges with their ground state (16 atoms, 32 k-points): 19 min on 16 vCPUs (AMD EPYC).", "Our DFT code, r²SCAN DFPT Γ-point phonons with their ground state (16 atoms, 32 k-points): 17 min on 16 vCPUs (AMD EPYC).", "pydefect, finite-size charge corrections, 29 runs: 2 to 3 s each on 4 vCPUs (AMD EPYC), summing to 71 s.", "Its runs, timed or not, include those on the perfect crystal, and the semilocal search for the defect's structures."]}}